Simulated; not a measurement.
{"formula": "Cs2TlMg2Br7", "space_group": "I4/mmm", "property": "refractive index and optical absorption", "method": {"name": "r²SCAN+rVV10 by independent particles, moved to HSE06's gap, without excitons, local fields, phonons or spin–orbit coupling", "program": "dft", "known_error": "In our tests on 54 crystals with direct gaps over 1.2 eV, it missed the refractive index measured below the gap by 3% on average, while Abbe numbers were about a quarter too high, and absorption near the edge was often only half the measured."}, "notes": ["The onsets rest on HSE06's gap, which is too narrow in such halides, and leave out excitons, which lower a real edge and so take back part of that error. In our tests on five, that gap lay from 1.5 eV under the measured edge of absorption to 0.3 above it.", "In our tests on five halides of Tl or Pb, HSE06's gap with the coupling was 0.4 to 1.0 eV narrower than the measured one.", "The remaining notes are on the crystal's structure and ground state.", "Without spin–orbit coupling, the gap in r²SCAN+rVV10 of a halide of Tl or Pb is typically about 10% too narrow."], "caution": "Some of these results are doubtful; see the notes after them.", "values": {"refractive_index_at_long_wavelengths": 1.85, "electronic_permittivity": 3.42, "refractive_index_at_589_nm": 1.89, "birefringence_at_long_wavelengths": 0.001, "birefringence_at_589_nm": 0.001, "abbe_number": 28, "onset_of_direct_absorption_at_1_per_μm_eV": 4.99, "onset_above_band_gap_eV": 0.49, "onset_of_direct_absorption_at_10_per_μm_eV": 5.44, "direct_absorption_at_589_nm_per_μm": 0, "efficiency_of_an_ideal_solar_cell_0.5_μm_thick_by_direct_absorption_percent": 0.0}, "structure": {"cell": {"a": 5.307, "c": 27.894}, "sites": [["Cs", "4e", 0, 0, 0.181], ["Tl", "2a", 0, 0, 0], ["Mg", "4e", 0, 0, 0.4044], ["Br", "2b", 0, 0, 0.5], ["Br", "4e", 0, 0, 0.31], ["Br", "8g", 0, 0.5, 0.0902]], "relaxed_in": "r²SCAN+rVV10", "starting_structure": "a calculated one from the Alexandria database"}, "ground_state": {"method": "r²SCAN+rVV10", "program": "dft", "energy_above_hull_meV_per_atom": 46, "magnetic_order": "none"}, "notes_on_the_results": {"notes": ["Every transition is moved up by 0.42 eV, which makes the least direct gap 4.98 eV, as in HSE06. The band gap in HSE06 is 4.50 eV, and without phonons nothing is absorbed between the two.", "The transition across r²SCAN+rVV10's least direct gap, at Γ, is allowed: its Kane energy 2|p|²/m is 3.84 eV, as a mean over polarisations (5.8 across c and 0.00 along c). That is summed over the 2 transitions within about 0.03 eV of the lowest. Another strong transition lies only 0.04 eV higher, and isn't counted.", "The polarisations' onsets lie close together: their spread, from where one reaches 1 per μm to where all do, is 0.03 eV.", "Up to 12 eV, the mean ε₂, smoothed by 0.1 eV, has peaks of 3.8 at 6.0 eV, 4.1 at 7.1 eV and 4.6 at 8.5 eV.", "Spin–orbit coupling, which is left out, narrows the least direct gap by 0.22 eV, and may move the onsets by as much."]}, "run_times": {"this_property": ["HSE06 single point with band energies (12 atoms, 25 k-points, bands at 5 k-points): 20 s on 16 vCPUs (Intel Xeon).", "r²SCAN+rVV10 single point with independent-particle optics (12 atoms, 49 k-points, 118 bands, k·p interpolation between the k-points): 41 s on 4 vCPUs (Intel Xeon).", "r²SCAN+rVV10 single point with independent-particle optics (12 atoms, 49 k-points, 1 k-point for the optics, 37 empty bands): 27 s on 4 vCPUs (Intel Xeon).", "Together these used 9.9 vCPU-minutes."]}}